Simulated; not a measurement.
{"formula": "Hf3Cu", "space_group": "Pm-3n", "property": "orbital make-up of the electronic states", "method": {"name": "r²SCAN, with Löwdin's projections of the states", "program": "our DFT code", "known_error": "In our tests on 61 crystals, our DFT code and VASP agreed within 0.05 eV on a centre and 1 point on a share nine times in ten, but another choice of orbitals often changes a share by 10 to 60% of itself, and typically moves a centre by 0.1 eV, or by 0.3 for an early metal's d and 0.7 for a metal's p."}, "notes": ["Our DFT code projects the states on free atoms' orbitals, made orthogonal by Löwdin's method, and our own script averages over energy, so counts and shares are approximate.", "A shell's centre is the mean energy of the middle 80% of its filled states, over all its element's atoms, and its marks are the means around their 10% and 90% points. Its count includes its share of the bonds, so a formally empty shell has one too.", "Energies are from the Fermi level, and states are counted down to −12 eV, or −17 for Hf 5d. A shell may have gaps between its marks, so its centre is a mean and needn't be a level. Weight in a distant band can pull a mark far out, and the centre too.", "Densities of states are of both spins, and are converged to about 5%, except beside narrow peaks and in dips. Those at the Fermi level are averaged over about 0.1 eV, so beside a steep edge they take in its tail.", "The rest of the states lies in shells that aren't named, such as most elements' outer s, or in no orbital, as between the atoms. Most metals' empty p shells aren't projected on, so their neighbours' counts and shares take in part of that weight.", "These states are calculated without spin–orbit coupling, which would split Hf 5d."], "caution": "The crystal's structure or ground state is in some doubt; see the notes after the results.", "structure": {"cell": {"a": 5.364}, "sites": [["Hf", "6c", 0.25, 0, 0.5], ["Cu", "2a", 0, 0, 0]], "relaxed_in": "r²SCAN", "starting_structure": "a guess, made by putting other elements into a known structure and scaling its cell"}, "values": {"filled_shells": {"Hf 5d": {"electrons_per_atom": 3.2, "centre_eV": -1.51, "lower_mark_eV": -3.8, "upper_mark_eV": -0.2}, "Cu 3d": {"electrons_per_atom": 9.6, "centre_eV": -3.2, "lower_mark_eV": -3.7, "upper_mark_eV": -2.4}}, "states_at_the_fermi_level_per_eV_per_atom": 1.02, "mean_states_per_eV_per_atom_in_ranges_from_the_fermi_level": {"−1.5 to 0 eV": 1.12, "−0.3 to 0 eV": 1.17, "0 to 0.3 eV": 0.96, "0 to 1.5 eV": 0.94}, "shares_at_the_fermi_level_percent": {"Hf 5d": 86, "Cu 3d": 3, "the rest": 11}, "states_at_the_fermi_level_per_eV_per_atom_of_its_element": {"Hf 5d": 1.17, "Cu 3d": 0.12}}, "ground_state": {"method": "r²SCAN", "program": "our DFT code", "energy_above_hull_meV_per_atom": 193, "magnetic_order": "none"}, "notes_on_the_results": {"notes": ["Within 1.5 eV of the Fermi level the density of states, per eV and atom and averaged over about 0.1 eV, is highest (1.64) at +1.05 eV. Within 1.5 eV of the Fermi level it is lowest (0.25) at +0.50 eV.", "The remaining notes are on the crystal's structure and ground state.", "Another structure of this formula, one from Alexandria in space group P4/mmm, lies 152 meV per atom below the crystal."]}, "run_times": {"this_property": ["Our DFT code, r²SCAN single point with density of states (8 atoms, 7×7×7 k-mesh, 12×12×12 k-mesh for the density of states): 47 s on 4 vCPUs (Intel Xeon)."]}}